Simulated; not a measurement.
{"formula": "Rb2SnI6", "space_group": "Fm-3m", "property": "band gap under pressure", "method": {"name": "r²SCAN+rVV10, from cells of slightly less and more volume with the shape and atoms relaxed, at 0 K", "program": "dft", "known_error": "In our tests of r²SCAN on nine mostly stiff crystals without moments, the gap's dE/d ln V was on average 1.0 eV from the measured one and its dE/dP 7 meV per GPa, though a soft crystal's error per GPa can be many times that."}, "notes": ["The remaining notes are on the crystal's structure and ground state.", "A real form can lie above another if it is made at high pressure or temperature. DFT can also misrank two forms, as r²SCAN puts rutile above anatase, and hcp Co above bcc.", "The ground state's two gaps alone don't show whether spin–orbit coupling has inverted the bands."], "caution": "Some of these results are doubtful; see the notes after them.", "values": {"gap_slope_with_pressure_meV_per_GPa": -196, "gap_slope_with_log_volume_eV": 2.85, "least_direct_gap_slope_with_log_volume_eV": 2.85, "hydrostatic_bulk_modulus_GPa": 14.6}, "structure": {"cell": {"a": 11.505}, "sites": [["Rb", "8c", 0.25, 0.25, 0.25], ["Sn", "4a", 0, 0, 0], ["I", "24e", 0.2489, 0, 0]], "relaxed_in": "r²SCAN+rVV10", "starting_structure": "a measured one from the Crystallography Open Database"}, "ground_state": {"method": "r²SCAN+rVV10", "program": "dft", "energy_above_hull_meV_per_atom": 11, "band_gap_eV": 0.18, "band_gap_with_spin_orbit_eV": 0.11, "magnetic_order": "none"}, "notes_on_the_results": {"notes": ["With 1% less and more volume (steps of 0.01 in ln V), and the shape and atoms relaxed, the pressure changes by +0.15 and −0.14 GPa, which is a bulk modulus of 14.6 GPa.", "The r²SCAN+rVV10 gap changes by −29 meV when squeezed and by +28 meV when stretched, so dE/d ln V is 2.85 eV and dE/dP is −195.8 meV per GPa.", "The gap stays direct, so the least direct gap has nearly the same slope.", "Spin–orbit coupling may invert the bands, and these values, which leave it out, could then be far off.", "The remaining notes are on the crystal's structure and ground state.", "The crystal lies 11 meV per atom above another structure of this formula, one from Alexandria in space group P2_1/c.", "In r²SCAN+rVV10, a gap as narrow as this crystal's is often half the real one, or less."]}, "run_times": {"this_property": ["r²SCAN+rVV10 relaxation in a fixed cell, 3 runs (9 atoms, 5×5×5 k-mesh): from 6 s (1 step) to 8 s (3 steps) on 16 vCPUs (AMD EPYC), summing to 22 s.", "r²SCAN+rVV10 single point with band energies, 2 runs (9 atoms, 4×4×4 k-mesh, bands at 32 k-points): 24 to 39 s each on 4 vCPUs.", "Together these used 10 vCPU-minutes."]}}